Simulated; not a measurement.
{"formula": "InF2", "space_group": "C2/m", "property": "spin–orbit splittings at the band edges", "method": {"name": "r²SCAN with spin–orbit coupling", "program": "dft", "known_error": "In our tests on 11 semiconductors with no atom heavier than tellurium, r²SCAN's split-off energies were typically 5% under the measured ones (in Carrier and Wei, arXiv:cond-mat/0403409), while its gaps are usually too narrow, and its spin splittings have had only one test against measurement (Sakano et al., arXiv:1205.3005)."}, "notes": ["The bands, and so the gap, were made self-consistent with spin–orbit coupling, with no atom moved.", "The crystal has an inversion, which with time reversal keeps every level twofold, so no band's spins are split.", "Coordinates of k are in the reciprocal axes of the conventional cell.", "The remaining notes are on the crystal's structure and ground state.", "The gap of a halide in r²SCAN is typically 25 to 35% too narrow, by our tests."], "structure": {"cell": {"a": 9.671, "b": 3.683, "c": 6.024, "beta": 124.11}, "sites": [["In", "4i", 0.1673, 0, 0.1858], ["F", "4i", 0.215, 0, 0.8313], ["F", "4i", 0.3701, 0, 0.5849]], "relaxed_in": "r²SCAN", "starting_structure": "a calculated one from the Alexandria database"}, "values": {"r²SCAN_gap_without_the_coupling_eV": 2.65, "r²SCAN_gap_with_the_coupling_eV": 2.65, "valence_top_at": "near k = (1.01, 0.39, −0.03)", "conduction_bottom_at": "zone-boundary point k = (1, 0, 0)", "valence_spin_splitting_meV": 0, "valence_spin_splitting_coefficient_α_eV_Å": 0, "conduction_spin_splitting_meV": 0, "conduction_spin_splitting_coefficient_α_eV_Å": 0}, "ground_state": {"method": "r²SCAN", "program": "dft", "energy_above_hull_meV_per_atom": 0, "magnetic_order": "none"}, "notes_on_the_results": {"notes": ["Without the coupling, neither edge is a threefold level that lies clear of the other bands, so no split-off energy is given."]}, "run_times": {"this_property": ["r²SCAN+SOC single point with band energies (6 atoms, 96 k-points, with a search for the band edges over many further k-points): 8 s on 16 vCPUs (AMD EPYC)."]}}